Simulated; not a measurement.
{"formula": "BaAu2GaGe", "space_group": "P4/nmm", "property": "orbital make-up of the electronic states", "method": {"name": "r²SCAN, with Löwdin's projections of the states", "program": "our DFT code", "known_error": "In our tests on 61 crystals, our DFT code and VASP agreed within 0.05 eV on a centre and 1 point on a share nine times in ten, but another choice of orbitals often changes a share by 10 to 60% of itself, and typically moves a centre by 0.1 eV, or by 0.3 for an early metal's d and 0.7 for a metal's p."}, "notes": ["Our DFT code projects the states on free atoms' orbitals, made orthogonal by Löwdin's method, and our own script averages over energy, so counts and shares are approximate.", "A shell's centre is the mean energy of the middle 80% of its filled states, over all its element's atoms, and its marks are the means around their 10% and 90% points. Its count includes its share of the bonds, so a formally empty shell has one too.", "Energies are from the Fermi level, and states are counted down to −12 eV, or −17 for Ba 5p, Ga 4s, Ga 4p, Ge 4s and Ge 4p. A shell may have gaps between its marks, so its centre is a mean and needn't be a level. Weight in a distant band can pull a mark far out, and the centre too.", "Densities of states are of both spins, and are converged to about 5%, except beside narrow peaks and in dips. Those at the Fermi level are averaged over about 0.1 eV, so beside a steep edge they take in its tail.", "The rest of the states lies in shells that aren't named, such as most elements' outer s, or in no orbital, as between the atoms. Most metals' empty p shells aren't projected on, so their neighbours' counts and shares take in part of that weight.", "The empty d shell of Ba is projected on for the shares, and not for the counts.", "The d shell of Ba is wide enough to take in part of the neighbours' states, so its weight at the Fermi level can be too high.", "These states are calculated without spin–orbit coupling, which would split Au 5d and Ba 5p."], "values": {"filled_shells": {"Ba 5p": {"electrons_per_atom": 6.0, "centre_eV": -13.37, "lower_mark_eV": -13.5, "upper_mark_eV": -12.3}, "Au 5d": {"electrons_per_atom": 9.6, "centre_eV": -4.87, "lower_mark_eV": -5.9, "upper_mark_eV": -3.5}, "Ga 4s": {"electrons_per_atom": 1.4, "centre_eV": -6.06, "lower_mark_eV": -8.7, "upper_mark_eV": -1.7}, "Ga 4p": {"electrons_per_atom": 2.4, "centre_eV": -2.95, "lower_mark_eV": -7.7, "upper_mark_eV": -0.3}, "Ge 4s": {"electrons_per_atom": 1.7, "centre_eV": -8.36, "lower_mark_eV": -10.0, "upper_mark_eV": -2.3}, "Ge 4p": {"electrons_per_atom": 3.3, "centre_eV": -2.88, "lower_mark_eV": -6.1, "upper_mark_eV": -0.4}}, "states_at_the_fermi_level_per_eV_per_atom": 0.45, "mean_states_per_eV_per_atom_in_ranges_from_the_fermi_level": {"−1.5 to 0 eV": 0.46, "−0.3 to 0 eV": 0.5, "0 to 0.3 eV": 0.42, "0 to 1.5 eV": 0.35}, "shares_at_the_fermi_level_percent": {"Ge 4p": 28, "Ba 5d": 24, "Ga 4p": 24, "Au 5d": 11, "Ga 4s": 3, "Ge 4s": 2, "the rest": 9}, "states_at_the_fermi_level_per_eV_per_atom_of_its_element": {"Ba 5d": 0.54, "Au 5d": 0.12, "Ga 4s": 0.056, "Ga 4p": 0.54, "Ge 4s": 0.036, "Ge 4p": 0.63}}, "structure": {"origin_choice": 2, "cell": {"a": 4.611, "c": 10.672}, "sites": [["Ba", "2c", 0.25, 0.25, 0.2471], ["Au", "2a", 0.75, 0.25, 0], ["Au", "2c", 0.25, 0.25, 0.6223], ["Ga", "2b", 0.75, 0.25, 0.5], ["Ge", "2c", 0.25, 0.25, 0.8719]], "relaxed_in": "r²SCAN", "starting_structure": "a calculated one from the Open Quantum Materials Database"}, "ground_state": {"method": "r²SCAN", "program": "our DFT code", "energy_above_hull_meV_per_atom": 8, "magnetic_order": "none"}, "notes_on_the_results": {"notes": ["Within 1.5 eV of the Fermi level the density of states, per eV and atom and averaged over about 0.1 eV, is highest (0.67) at −0.45 eV. It stays above half of that from −1.08 to +0.72 eV. Within 1.5 eV of the Fermi level it is lowest (0.19) at the upper end of that range."]}, "run_times": {"this_property": ["Our DFT code, r²SCAN single point with density of states, 2 runs (10 atoms, 256 k-points, 1,176-point k-mesh for the density of states): 18 to 22 s each on 16 vCPUs (AMD EPYC).", "Of these, the runs added for the analysis of the shells (methods run: r²SCAN) used 5.9 vCPU-minutes.", "Of these, the runs added for the analysis of the Fermi level (methods run: r²SCAN) used 4.8 vCPU-minutes.", "A calculation may also rest on runs that weren't added for it."]}}